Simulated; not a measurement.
{"formula": "MgCr5Se8", "space_group": "F-43m", "property": "magnetic moments under pressure", "method": {"name": "r²SCAN, from cells of slightly less and more volume with the shape and atoms relaxed, at 0 K", "program": "dft", "known_error": "In our tests of r²SCAN on three strongly magnetic metals, the net moment's fall with pressure was within 12% of the measured one in two of them, but three times too small in YFe₂, and in 29 crystals whose d ln m/d ln V was 1 or more, another meta-GGA found no magnetic order in half, and typically differed by a factor of two in the rest."}, "notes": ["r²SCAN can give V, Cr or Mn moments that are too large, or that the real metal lacks, and may then make it far too soft. In one test, on ten metals in which a third or more of the atoms were of those elements and had at least 1 μB, three bulk moduli were 24 to 43% below the measured ones, and the rest within 18%.", "The remaining notes are on the crystal's structure and ground state.", "Without a U, r²SCAN can turn an insulating sulfide or selenide with moments into a metal, as r²SCAN did GaV₄S₈ in our tests, though most such metals had no gap in HSE06 either.", "r²SCAN can give a metal moments that are too large, or that the real one lacks, and can choose the wrong order.", "r²SCAN's large moments on Cr made several metals' volumes over 5% too large in our tests."], "caution": "Some of these results are doubtful; see the notes after them.", "structure": {"cell": {"a": 10.664}, "sites": [["Mg", "4a", 0, 0, 0], ["Cr", "4c", 0.25, 0.25, 0.25], ["Cr", "16e", 0.6252, 0.6252, 0.6252], ["Se", "16e", 0.3849, 0.3849, 0.3849], ["Se", "16e", 0.8628, 0.8628, 0.8628]], "relaxed_in": "r²SCAN", "starting_structure": "a calculated one from the Alexandria database"}, "values": {"log_moment_slope_with_log_volume": 0.38, "hydrostatic_bulk_modulus_GPa": 73.4}, "ground_state": {"method": "r²SCAN", "program": "dft", "energy_above_hull_meV_per_atom": 30, "magnetic_order": "ferromagnetic"}, "notes_on_the_results": {"notes": ["With 2% less and more volume (steps of 0.02 in ln V), and the shape and atoms relaxed, in the same magnetic order, the pressure changes by +1.53 and −1.40 GPa, which is a bulk modulus of 73.4 GPa.", "The integral of the spin density's size, which is 1.37 μB per atom, changes by −0.75% when squeezed and by +0.77% when stretched, so d ln m/d ln V is 0.38. The net moment doesn't change.", "In this method a strain lowers the structure's energy, so it is mechanically unstable, and these results are for it with its symmetry kept.", "The remaining notes are on the crystal's structure and ground state.", "The gap depends on the magnetic order: on the k-points of the final runs in r²SCAN, an order with opposed spins at +12.7 meV per Cr has a gap of about 0.5 eV, where the given order has none.", "The Cr ions lie on a symmetry axis and, by a rough count from the net moment, may have their d level partly filled, and no run started from a Jahn–Teller distortion that alternates from ion to ion. So r²SCAN could have missed a gap that needs such a distortion, or an order of the orbitals or charges.", "The ground state's Fermi level lies about 0.3 eV below a gap of about 0.3 eV, with 1 hole between them for every 14 atoms."]}, "run_times": {"this_property": ["r²SCAN relaxation in a fixed cell, 3 runs (14 atoms, 7×7×7 k-mesh, spin-polarised): from 40 s (2 steps) to 49 s (3 steps) on 16 vCPUs (AMD EPYC), summing to 2.2 min."]}}